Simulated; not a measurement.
{"material": "amorphous Si₄₆Te₃₁S₂₃", "nominal_atomic_percent": {"S": 23.0, "Si": 46.0, "Te": 31.0}, "how_its_cells_were_made": "A learned potential (a NEP) cooled 6 melts of about 100 atoms (starting temperature 1200 K) at 0.7 K/ps, under 0.3 GPa, and another, PET-MAD, annealed them. VASP, in r²SCAN+rVV10 without spin, then relaxed each glass's atoms and volume at 0 K. The melts were cooled under a load, which was chosen to bring six trial glasses near their measured densities. So fast a quench leaves more disorder than a real glass has, and the composition may really crystallise or unmix.", "cell": "Number 1 of 6. One cell's values scatter about the glass's.", "atoms_in_the_cell": {"S": 23, "Si": 46, "Te": 31}, "structure": {"method": "A learned potential's quench, last relaxed in r²SCAN+rVV10 by our DFT code.", "cubic_cell_side_angstrom": 14.354, "positions_angstrom": {"S": [[6.93, 12.31, 2.9], [7.23, 13.2, 12.39], [5.37, 10.22, 12.54], [14.19, 13.63, 9.99], [9.06, 1.84, 11.21], [2.52, 13.08, 7.53], [6.66, 4.04, 2.06], [2.32, 1.86, 8.94], [9.5, 5.33, 10.53], [14.1, 0.76, 6.75], [8.03, 1.44, 0.07], [13.23, 6.29, 3.41], [5.74, 8.73, 3.79], [3.12, 9.69, 5.86], [5.96, 3.16, 5.52], [11.39, 1.04, 8.87], [0.88, 2.19, 11.84], [1.71, 14.27, 2.19], [2.99, 1.32, 5.57], [12.21, 1.27, 13.04], [5.44, 0.98, 3.25], [7.02, 3.18, 8.89], [3.78, 12.39, 4.51]], "Si": [[0.01, 8.14, 3.26], [3.89, 13.79, 6.08], [3.82, 8.09, 4.59], [9.01, 1.2, 4.87], [6.53, 4.42, 12.58], [6.94, 7.37, 0.51], [10.64, 2.94, 8.2], [0.19, 12.99, 12.0], [14.33, 0.78, 13.19], [0.82, 3.4, 1.71], [9.88, 4.13, 14.23], [9.85, 2.49, 3.16], [8.33, 2.92, 12.88], [1.81, 0.72, 7.22], [2.28, 7.52, 2.89], [8.0, 7.81, 12.75], [3.8, 13.3, 13.62], [3.61, 4.84, 0.04], [6.66, 1.16, 5.04], [5.94, 5.22, 0.39], [7.58, 6.04, 11.25], [11.77, 9.51, 5.97], [7.31, 9.75, 11.64], [13.2, 9.93, 9.34], [11.64, 12.51, 3.88], [5.81, 12.09, 13.52], [9.46, 3.07, 6.21], [1.57, 1.36, 0.61], [7.41, 3.89, 6.9], [8.98, 3.41, 9.75], [13.92, 9.65, 5.07], [8.65, 11.59, 12.34], [5.6, 9.01, 1.61], [12.6, 6.54, 1.38], [11.85, 1.7, 2.23], [13.28, 1.9, 8.4], [0.52, 1.32, 9.95], [11.87, 2.83, 0.13], [8.45, 3.08, 1.41], [3.24, 12.91, 1.45], [6.42, 6.79, 9.34], [5.02, 13.25, 3.01], [6.67, 11.13, 1.14], [1.23, 8.99, 6.58], [3.35, 8.59, 1.07], [10.39, 6.35, 0.52]], "Te": [[3.99, 6.19, 6.26], [13.79, 2.51, 3.63], [11.55, 13.61, 1.58], [10.57, 7.81, 12.82], [13.47, 8.83, 0.96], [14.17, 7.94, 11.94], [14.11, 12.07, 4.38], [11.0, 7.34, 6.76], [4.38, 3.82, 11.38], [10.36, 4.61, 4.46], [1.13, 6.47, 6.31], [3.91, 1.48, 13.91], [12.47, 7.59, 9.67], [12.87, 10.77, 11.87], [10.38, 10.33, 3.98], [1.99, 10.69, 1.62], [6.87, 9.3, 9.2], [4.04, 6.02, 9.68], [2.53, 12.1, 11.84], [10.59, 12.67, 11.23], [2.74, 4.92, 2.66], [10.75, 13.98, 5.75], [9.04, 10.7, 0.37], [13.78, 4.64, 14.23], [12.76, 4.3, 7.99], [3.18, 7.2, 13.34], [7.23, 6.42, 6.89], [6.24, 13.89, 6.9], [1.33, 9.97, 8.9], [8.79, 7.22, 2.23], [11.69, 11.26, 7.84]]}}, "density": {"method": "The volume that VASP's r²SCAN+rVV10 gave after the learned potential's quench.", "known_error": "It was about 4% under the measured density in 32 chalcogenide glasses and films.", "g_per_cm3": 3.36}, "thermal_conductivity": {"method": "Calculated by the harmonic theory of Allen and Feldman, in r²SCAN+rVV10 without spin, by our plane-wave PAW DFT code. That relaxed the cell's atoms again at its volume, to 0.003 eV/Å, and found its force constants by perturbation theory, at 300 eV and Γ. They were interpolated to 4×4×4 wavevectors, with the long-ranged forces of the Born charges. A mode's diffusivity sums its couplings to the others by the heat flux, and we gave that sum's delta function a Gaussian's standard deviation of 0.61 meV, which is four spacings of the lower half of the modes. The modes have Bose–Einstein statistics, and the structure is frozen at every temperature. Anharmonicity, the long free paths of sound waves, any electrons' heat and a film's interfaces are left out.", "known_error": "It usually reads low, and it failed its check on changes. For about 35 chalcogenide glasses and films at room temperature, it gave a median of about 0.75 of the measured value, and 0.6 to 1.15 for eight in ten. Most bulk selenides read about 0.7, as did Ge₂Sb₂Te₅, the best-measured film, while one laboratory's films and two Te-rich glasses mostly read high. It followed the changes among bulk Ge–Ga–Se glasses, but among like tellurides it did worse than assuming none. Other temperatures are unchecked, and many such glasses soften or crystallise below 600 K.", "at_300_k_w_per_m_k": 0.179, "along_x_y_and_z_at_300_k_w_per_m_k": [0.183, 0.162, 0.194], "by_temperature_w_per_m_k": {"100 K": 0.144, "150 K": 0.161, "200 K": 0.17, "250 K": 0.176, "300 K": 0.179, "400 K": 0.183, "500 K": 0.186, "600 K": 0.187}}, "dielectric_response": {"method": "Perturbation theory in r²SCAN+rVV10 by our DFT code, on one shifted k-point, with the ions' part from the harmonic modes at Γ. One soft mode can dominate that part in a cell.", "known_error": "These weren't checked against measurements, and defect levels in a quenched cell's gap can inflate them. In 99 chalcogenide cells the electronic constant was a median 6% above that of a method in VASP, and the static one 9%. In this cell, the program warned that the k-points may be too few for this response.", "electronic_dielectric_constant": 8.31, "static_dielectric_constant": 12.3, "mean_born_charges_e": {"S": -1.6, "Si": 1.38, "Te": -0.85}}, "run_times": ["r²SCAN+rVV10 relaxation, perturbation theory with a field and Allen–Feldman sums in our DFT code (100 atoms): 739 s on 16 vCPUs (AMD EPYC)."]}